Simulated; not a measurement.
{"series": "Al(CH3)2ClI* + Cu* → Al(CH3)ClI* + Cu(CH3)*, on the clean faces of conductors", "what_changes": "the face", "about": "These values are gathered from the members' own records, and the series may have further members that aren't given here. A pair of members is compared in the methods that have both. The methods disagree on it if two put it in opposite orders, each by more than any stated margin, and it's otherwise too close to tell if one is within that margin. Signs are counted likewise. A percentage is null where the mean size is within the margin. Agreement between methods doesn't show that they're right.", "quantities": [{"quantity": "the reaction's energy, in eV", "methods_and_checks": ["Plane-wave PAW DFT. rev-vdW-DF2 made the structures and vibrations, from starts that learned potentials proposed, and r²SCAN+rVV10, optB88-vdW and RPBE are single points on those structures. optB88-vdW is close kin to rev-vdW-DF2, so their agreement shows little, and RPBE has no dispersion, so it binds large fragments too weakly. A star marks what is adsorbed. Each fragment is alone in its cell on a clean face, where a film that grows is crowded and rough. Energies are electronic, with no zero-point energy unless they say so. Against 9 binding energies of H, O and small molecules on Ru, Rh and Ir, derived from measurements, the mean absolute error was 0.33 eV (29% of the mean size) in rev-vdW-DF2, 0.49 (43%) in r²SCAN+rVV10, 0.33 (29%) in optB88-vdW and 0.29 (25%) in RPBE. In rev-vdW-DF2, all of them were too strong. RPBE's error is mostly that of NH₃ and two alkanes, which it binds too weakly or not at all. In rev-vdW-DF2, 7 differences between them of over 0.2 eV (0.61 on average) were 25% off, and 100% had the right sign. So rev-vdW-DF2 missed our pass mark (0.2 eV and 25%, with differences under 50% off and 85% right in sign). Trends between faces are barely tested. No measured case had a halogen, a precursor or a large ligand, or was on Mo or a compound. In all 26 whole reactions that were checked against tabulated enthalpies (of metal halides, carbonyls and RuO₄), all four methods put the way from the gaseous precursor to the film too far uphill, by a mean 1.6 to 1.9 eV a molecule (47% to 57% of the mean size). Their spread doesn't show this error, and how it's shared among the steps is unknown."], "members": [{"member": "η₂-CuAl(001)", "rev-vdW-DF2": -0.64, "r²SCAN+rVV10": -0.9, "optB88-vdW": -0.51, "RPBE": -0.53}, {"member": "θ-CuAl₂(001)", "note": "Cu* moves distant atoms of the slab by up to 0.63 Å, so its energy may include a change of the face itself.", "rev-vdW-DF2": -0.13, "r²SCAN+rVV10": 0.04, "optB88-vdW": -0.05, "RPBE": -0.25}, {"member": "θ-CuAl₂(101)", "rev-vdW-DF2": -0.1, "r²SCAN+rVV10": -0.29, "optB88-vdW": -0.01, "RPBE": 0.1}], "agreement": {"margin": 0.05, "all methods but RPBE": {"on_each_member's_sign": {"agree": 1, "disagree": 0, "too_close_to_tell": 2}, "on_each_pair's_order": {"agree": 2, "disagree": 0, "too_close_to_tell": 1}}, "all methods": {"on_each_member's_sign": {"agree": 1, "disagree": 1, "too_close_to_tell": 1}, "on_each_pair's_order": {"agree": 2, "disagree": 1}}, "r²SCAN+rVV10 against rev-vdW-DF2": {"on_each_member's_sign": {"agree": 2, "disagree": 0, "too_close_to_tell": 1}, "on_each_pair's_order": {"agree": 2, "disagree": 0, "too_close_to_tell": 1}, "mean_difference": -0.0933, "mean_absolute_difference_as_percent_of_the_mean_size": 71.3, "mean_absolute_difference_in_changes_between_members_as_percent_of_their_mean_size": 79.6}, "optB88-vdW against rev-vdW-DF2": {"on_each_member's_sign": {"agree": 1, "disagree": 0, "too_close_to_tell": 2}, "on_each_pair's_order": {"agree": 2, "disagree": 0, "too_close_to_tell": 1}, "mean_difference": 0.1, "mean_absolute_difference_as_percent_of_the_mean_size": 34.5, "mean_absolute_difference_in_changes_between_members_as_percent_of_their_mean_size": 9.3}, "RPBE against rev-vdW-DF2": {"on_each_member's_sign": {"agree": 2, "disagree": 1}, "on_each_pair's_order": {"agree": 2, "disagree": 0, "too_close_to_tell": 1}, "mean_difference": 0.0633, "mean_absolute_difference_as_percent_of_the_mean_size": 49.4, "mean_absolute_difference_in_changes_between_members_as_percent_of_their_mean_size": 59.3}}}, {"quantity": "the barrier, as the rise from the reactants to the highest of them, the top and the products, in eV", "methods_and_checks": ["Plane-wave PAW DFT. rev-vdW-DF2 made the structures and vibrations, from starts that learned potentials proposed, and r²SCAN+rVV10, optB88-vdW and RPBE are single points on those structures. optB88-vdW is close kin to rev-vdW-DF2, so their agreement shows little, and RPBE has no dispersion, so it binds large fragments too weakly. A star marks what is adsorbed. Each fragment is alone in its cell on a clean face, where a film that grows is crowded and rough. Energies are electronic, with no zero-point energy unless they say so. Against 15 barriers of small molecules on Ru, Rh, Ir and NiAl, derived from measurements (three are those of functionals that match molecular beams, one of them RPBE), the mean absolute error was 0.41 eV (46% of the mean size) in rev-vdW-DF2, 0.50 (55%) in r²SCAN+rVV10, 0.35 (39%) in optB88-vdW and 0.16 (18%) in RPBE. On average rev-vdW-DF2 put the 7 from the gas 0.56 eV (77%) too low, the 5 splittings on the surface 0.29 eV (31%) too low and the 3 recombinations 0.28 eV (22%) too high. In rev-vdW-DF2, 29 differences between them of over 0.2 eV (0.87 on average) were 58% off, and 86% had the right sign. So rev-vdW-DF2 missed our pass mark (0.2 eV and 25%, with differences under 50% off and 85% right in sign). RPBE met it. Trends between faces are barely tested. No measured case had a halogen, a precursor or a large ligand, or was on Mo or a silicide. In all 26 whole reactions that were checked against tabulated enthalpies (of metal halides, carbonyls and RuO₄), all four methods put the way from the gaseous precursor to the film too far uphill, by a mean 1.6 to 1.9 eV a molecule (47% to 57% of the mean size). Their spread doesn't show this error, and how it's shared among the steps is unknown."], "members": [{"member": "η₂-CuAl(001)", "r²SCAN+rVV10": 0.96, "optB88-vdW": 1.28, "RPBE": 1.24}, {"member": "θ-CuAl₂(001)", "note": "On the lowest proposed path DFT couldn't converge this step's saddle, so the barrier is only an estimate, which may be too high or too low. Cu* moves distant atoms of the slab by up to 0.63 Å, so its energy may include a change of the face itself. The minimum just after the top lies 0.29 eV below the products apart, so the way back from there is that much higher.", "rev-vdW-DF2": 0.44, "r²SCAN+rVV10": 0.49, "optB88-vdW": 0.51, "RPBE": 0.43}, {"member": "θ-CuAl₂(101)", "rev-vdW-DF2": 1.22, "r²SCAN+rVV10": 1.31, "optB88-vdW": 1.27, "RPBE": 1.4}]}]}